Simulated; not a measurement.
{"formula": "ScNi2RuC", "space_group": "P4/mmm", "property": "electric field gradients and quadrupole couplings", "method": {"name": "r²SCAN", "program": "our DFT code", "known_error": "In our tests on 74 crystals, 83 quadrupole couplings of various elements lay typically 10% from the measured ones, and within 25% four times in five, though small ones can be far off."}, "notes": ["The gradients are for atoms at rest. Vzz is the tensor's principal value of largest size. A coupling is the size of eQVzz/h, for the isotope's tabulated quadrupole moment Q (Stone, IAEA, INDC(NDS)-0833, 2021).", "The gradient at Ni is less sure than the known error says. In our repeats of gradients over 0.3 × 10²¹ V/m² that passed our other checks, our DFT code's and VASP's sizes differed by over a quarter at 17 of 48 sites of Ni and 12 of 44 of Ir, against 4% of all others."], "caution": "Some of these results are doubtful; see the notes after them.", "structure": {"cell": {"a": 3.863, "c": 4.016}, "sites": [["Sc", "1a", 0, 0, 0], ["Ni", "2e", 0, 0.5, 0.5], ["Ru", "1c", 0.5, 0.5, 0], ["C", "1d", 0.5, 0.5, 0.5]], "relaxed_in": "r²SCAN", "starting_structure": "a calculated one from the Alexandria database"}, "values": {"sites": {"Sc": {"Vzz_1e21_V_per_m2": 2.62, "asymmetry": 0.0, "Vzz_axis": "along c", "isotope": "45Sc", "quadrupole_coupling_size_MHz": 13.9, "highest_NQR_line_MHz": 2.98}, "Ni": {"Vzz_1e21_V_per_m2": -1.89, "asymmetry": 0.06, "isotope": "61Ni", "quadrupole_coupling_size_MHz": 7.41, "highest_NQR_line_MHz": 3.71}, "Ru": {"Vzz_1e21_V_per_m2": -7.7, "asymmetry": 0.0, "isotope": "101Ru", "quadrupole_coupling_size_MHz": 85.6, "highest_NQR_line_MHz": 25.7}, "C": {"Vzz_1e21_V_per_m2": -0.78, "asymmetry": 0.0}}}, "ground_state": {"method": "r²SCAN", "program": "our DFT code", "energy_above_hull_meV_per_atom": 26, "magnetic_order": "none"}, "notes_on_the_results": {"notes": ["At Ni, Ru and C, a coarser mesh of k-points may change the gradient by up to a quarter, or by 0.04 × 10²¹ V/m² where it is small."]}, "run_times": {"this_property": ["Our DFT code, r²SCAN single point with electric field gradients, 2 runs (5 atoms): 17 s (3,136 k-points) and 33 s (6,300 k-points) on 4 vCPUs (AMD EPYC)."]}}